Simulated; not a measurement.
{"formula": "BeP2", "space_group": "P4_12_12", "property": "lattice thermal conductivity", "of": {"temperature_K": 600}, "method": {"name": "the phonons' Boltzmann equation with three-phonon, four-phonon and isotope scattering, and wave-like tunnelling between branches, on forces from r²SCAN", "program": "The DFT code, phono3py 4.13 and FourPhonon 1.3, with our own scripts for the force constants", "known_error": "In our test of r²SCAN near 300 K on 44 crystals that are bonded in three dimensions, it lay typically 13% above single crystals' measured values and 50% above polycrystals', and one in ten was off by a factor of 2."}, "notes": ["The conductivity is a mean over directions, for the perfect lattice as it is at 0 K, whether or not that survives to this temperature.", "The force constants were fitted to the forces in 58 randomly displaced supercells, with Born charges found by perturbation theory with r²SCAN.", "The strongest bonds set the cubic forces' share, which says little of a loosely held atom.", "The carriers' medians are weighted by the heat that each mode carries, and that of the free path needn't be the product of the other two. These medians follow whichever modes still carry the heat, so more scattering can raise them.", "Branches are counted from the lowest at each wavevector.", "The phonons' mesh has 243 wavevectors, and a listed mode's share of the heat is that of all its equivalent wavevectors together. The modes nearest Γ also stand for the longer waves that the mesh misses, so their shares, and those of the lowest frequencies, depend on the mesh.", "Tunnelling between branches is in the conductivity, and is left out of the shares of the heat and of the medians.", "The grains' walls are taken to scatter every phonon. The values by axis within one grain include tunnelling.", "An element's sites are numbered in the order in which the structure lists them.", "Wavevectors q are in the reciprocal axes of the conventional cell.", "The remaining notes are on the crystal's structure and ground state.", "The gap in r²SCAN is typically 20 to 30% too narrow, by our tests."], "values": {"conductivity_W_per_m_K": 25, "conductivity_by_axis_W_per_m_K": {"a": 28, "b": 28, "c": 19}, "isotopically_pure_conductivity_W_per_m_K": 25, "conductivity_in_100_nm_grains_W_per_m_K": 11, "conductivity_by_axis_within_one_100_nm_grain_W_per_m_K": {"a": 12, "b": 12, "c": 7.2}, "frequency_below_which_heat_is_carried_in_100_nm_grains_cm-1": {"50%": 122, "90%": 193}, "percent_of_heat_by_the_lowest_three_branches_in_100_nm_grains": 45, "lattice_thermal_diffusivity_mm2_per_s": 11, "isochoric_heat_capacity_MJ_per_m3_K": 2.32, "heat_carriers": {"median_free_path_nm": 150, "median_speed_km_per_s": 4.6, "median_lifetime_ps": 30, "percent_of_heat_capacity_that_carries_half_the_heat": 0.87}, "frequency_below_which_heat_is_carried_cm-1": {"50%": 92, "90%": 164}, "percent_of_heat_by_frequency_cm-1": {"0 to 40": 4, "40 to 60": 19, "60 to 80": 10, "80 to 100": 23, "100 to 120": 14, "120 to 140": 11, "140 to 160": 8, "160 to 180": 4, "180 to 200": 2, "over 200": 4}, "percent_of_heat_by_branch": {"1": 24, "2": 18, "3": 18, "4": 8, "5": 11, "6": 5, "7 to 72": 16}, "modes_that_carry_the_most_heat": [{"branch": 3, "at": "q = (1/9, 0, 0)", "equivalent_wavevectors": 4, "frequency_cm-1": 63, "speed_km_per_s": 8.0, "lifetime_ps": 56, "percent_of_heat": 5.0}, {"branch": 5, "at": "q = (1/9, 0, 1/3)", "equivalent_wavevectors": 8, "frequency_cm-1": 84, "speed_km_per_s": 7.8, "lifetime_ps": 35, "percent_of_heat": 4.8}, {"branch": 1, "at": "q = (1/9, 0, 1/3)", "equivalent_wavevectors": 8, "frequency_cm-1": 48, "speed_km_per_s": 4.6, "lifetime_ps": 90, "percent_of_heat": 4.4}, {"branch": 1, "at": "q = (1/9, 0, 0)", "equivalent_wavevectors": 4, "frequency_cm-1": 41, "speed_km_per_s": 5.2, "lifetime_ps": 84, "percent_of_heat": 3.2}, {"branch": 5, "at": "q = (1/9, 1/9, 1/3)", "equivalent_wavevectors": 8, "frequency_cm-1": 110, "speed_km_per_s": 7.9, "lifetime_ps": 25, "percent_of_heat": 3.1}, {"branch": 3, "at": "q = (0, 0, 1/3)", "equivalent_wavevectors": 2, "frequency_cm-1": 52, "speed_km_per_s": 7.9, "lifetime_ps": 73, "percent_of_heat": 2.6}, {"branch": 2, "at": "q = (0, 0, 1/3)", "equivalent_wavevectors": 2, "frequency_cm-1": 34, "speed_km_per_s": 5.2, "lifetime_ps": 140, "percent_of_heat": 2.3}, {"branch": 2, "at": "q = (1/9, 0, 1/3)", "equivalent_wavevectors": 8, "frequency_cm-1": 57, "speed_km_per_s": 5.5, "lifetime_ps": 32, "percent_of_heat": 2.2}], "heat_capacity_weighted_anharmonic_linewidth_percent_of_frequency": 0.8, "cubic_forces_at_classical_thermal_displacements_percent_of_harmonic": 21, "four_phonon_percent_of_heat_carrying_phonons_scattering": 8, "tunnelling_percent_of_conductivity": 1}, "structure": {"cell": {"a": 4.798, "c": 17.114}, "sites": [["Be", "8b", 0.1467, 0.343, 0.303], ["P", "8b", 0.0083, 0.9827, 0.6257], ["P", "8b", 0.1696, 0.6798, 0.0525]], "relaxed_in": "r²SCAN", "starting_structure": "a guess, made by putting other elements into another crystal's structure, and relaxing or resizing it with learned potentials"}, "ground_state": {"method": "r²SCAN", "program": "dft", "energy_above_hull_meV_per_atom": 22, "magnetic_order": "none"}, "notes_on_the_results": {"notes": ["The conductivity would be 10% higher without four-phonon scattering, and unchanged in the relaxation-time approximation.", "Our own correction for the longest sound waves, which phono3py's mesh samples poorly, gives 15% of the conductivity.", "By the fitted force constants, the lowest optical mode at Γ is 91 cm⁻¹, moving the atoms mostly perpendicular to c, with 90% of its kinetic energy on P (53% on P1 and 37% on P2) and 10% on Be; and the lowest mode of the waves that double the cell, at Z, is 51 cm⁻¹, moving the atoms mostly perpendicular to c, with 88% of its kinetic energy on P (45% on P1 and 42% on P2) and 12% on Be. A mode can be low because its atoms are heavy, so these shares needn't show which atom is held most loosely.", "A separate calculation of its harmonic spectrum, by frozen waves, found no imaginary mode at its own wavevectors.", "The remaining notes are on the crystal's structure and ground state.", "The crystal lies 22 meV per atom above another structure of this formula, one from the Materials Project in space group C2/c."]}, "run_times": {"this_property": ["Drawing of randomly displaced supercells: 3 s on 4 vCPUs (AMD EPYC).", "r²SCAN single point, 62 runs: from 6 s (96 atoms, 4 k-points) to 44 s (120 atoms, 18 k-points) on 16 vCPUs (AMD EPYC), summing to 12 min.", "r²SCAN DFPT permittivity and Born charges with their ground state (24 atoms, 36 k-points, further k-points of its own for the field's response): 26 s on 16 vCPUs (AMD EPYC).", "phono3py and FourPhonon, phonon Boltzmann transport with three-phonon scattering and randomly sampled four-phonon processes, after a fit of force constants to given forces (24 atoms, 243 three-phonon q-points): 3.8 min on 16 vCPUs (AMD EPYC).", "Together these used 4.2 vCPU-hours."]}}